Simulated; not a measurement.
{"formula": "La3Ga4Al7", "space_group": "C2/m", "property": "relaxed structure and formation energy", "method": {"name": "r²SCAN", "program": "dft", "known_error": "On alloys and other crystals with few anions or none in our tests, it missed measured formation enthalpies by 0.05 eV per atom and volumes by 1.5% on average. Its competing phases and elements may have used any of our builds. Put on one zero, their energies agreed within 0.13 meV per atom in nine of ten, but about one magnetic run in fifty ended in another state."}, "notes": ["A learned potential took the relaxation's first steps, and DFT finished it. No distortion of lower symmetry was looked for, except any that an order of spins or orbitals brings, so the crystal may be unstable against one.", "The hull is built from a list of measured and predicted phases of these elements, in the same method. Most of those were relaxed by a learned potential and then loosely by DFT, which in a few left the potential's cell as it was.", "The states at the Fermi level are averaged over about 0.1 eV.", "A label such as La1 counts that element's sites, in the structure's order.", "The formation energy is relative to double hcp La, α-Ga and fcc Al.", "Our list of phases has no other structure of this formula, so none was compared."], "structure": {"cell": {"a": 16.401, "b": 4.367, "c": 10.017, "beta": 126.72}, "sites": [["La", "2a", 0, 0, 0], ["La", "4i", 0.3175, 0, 0.3141], ["Ga", "4i", 0.1341, 0, 0.8595], ["Ga", "4i", 0.3355, 0, 0.7118], ["Al", "2c", 0, 0, 0.5], ["Al", "4i", 0.146, 0, 0.4164], ["Al", "4i", 0.3326, 0, 0.9727], ["Al", "4i", 0.4949, 0, 0.7124]], "relaxed_in": "r²SCAN", "before_relaxation": {"source": "a calculated one from the Alexandria database", "space_group": "C2/m", "cell": {"a": 16.528, "b": 4.356, "c": 10.121, "beta": 126.93}, "sites": [["La", "2a", 0, 0, 0], ["La", "4i", 0.3178, 0, 0.3145], ["Ga", "4i", 0.1348, 0, 0.859], ["Ga", "4i", 0.3354, 0, 0.7128], ["Al", "2c", 0, 0, 0.5], ["Al", "4i", 0.1461, 0, 0.4175], ["Al", "4i", 0.3336, 0, 0.9724], ["Al", "4i", 0.4949, 0, 0.7133]]}}, "values": {"formation_energy_eV_per_atom": -0.498, "energy_above_hull_meV_per_atom": 33, "cohesive_energy_eV_per_atom": 3.95, "band_gap_eV": 0.0, "states_at_fermi_level_per_eV_per_atom": 0.26, "unenhanced_sommerfeld_coefficient_mJ_per_K2_per_mol_of_atoms": 0.61, "density_g_per_cm3": 5.11, "volume_Å3_per_atom": 20.53, "magnetic_order": "none", "dimensions_of_bonding": 3, "is_polar": false, "nearest_neighbours_Å": {"Ga–Al": 2.61, "La–Ga": 3.17}, "neighbours": {"La1": "6 Ga (2 at 3.24 and 4 at 3.33 Å) and 10 Al (2 at 3.34, 4 at 3.39 and 4 at 3.58 Å)", "La2": "5 Ga (2 at 3.17, 2 at 3.22 and 1 at 3.66 Å) and 10 Al at 3.24 to 3.57 Å", "Ga1": "6 Al at 2.61 to 2.89 Å and 4 La (2 at 3.17, 1 at 3.24 and 1 at 3.66 Å)", "Ga2": "5 Al (1 at 2.61, 3 at 2.64 and 1 at 2.72 Å) and 4 La (2 at 3.22 and 2 at 3.33 Å)", "Al1": "2 Ga at 2.89 Å, 6 Al (2 at 2.97 and 4 at 3.08 Å) and 4 La at 3.24 Å [cuboctahedron]", "Al2": "3 Ga (2 at 2.64 and 1 at 2.72 Å), 3 Al (2 at 2.86 and 1 at 2.97 Å) and 4 La (2 at 3.24, 1 at 3.34 and 1 at 3.52 Å) [2 more Al at 3.52 Å]", "Al3": "4 Ga (2 at 2.61, 1 at 2.64 and 1 at 2.73 Å), 1 Al at 2.70 Å and 5 La (2 at 3.26, 2 at 3.39 and 1 at 3.57 Å)", "Al4": "3 Ga (1 at 2.61 and 2 at 2.85 Å), 5 Al (1 at 2.70, 2 at 2.86 and 2 at 3.08 Å) and 4 La (2 at 3.24 and 2 at 3.58 Å)"}, "shortest_distances_of_other_pairs_Å": {"Ga–Ga": 3.79}, "lowest_mixture_of_other_formulas": [{"formula": "LaGa2Al2", "space_group": "I4/mmm", "share_of_atoms": 0.714, "formation_energy_eV_per_atom": -0.551, "structure_is_from": "the Materials Project"}, {"formula": "LaAl3", "space_group": "P6_3/mmc", "share_of_atoms": 0.286, "formation_energy_eV_per_atom": -0.481, "structure_is_from": "the Materials Project"}], "energy_above_that_mixture_meV_per_atom": 33}, "notes_on_the_results": {"notes": ["The relaxed crystal is itself among the listed phases, one from Alexandria.", "No lower state came from starting with parallel or opposed spins.", "Its electrons could fill whole bands, but these overlap the next by at least 0.89 eV."]}, "run_times": {"relaxation_and_ground_state": ["The learned potential PET-MAD, first guess at the structure, which DFT may not use (14 atoms): 13 s on 4 vCPUs (AMD EPYC).", "r²SCAN single point, 2 runs (14 atoms): 14 s (40 k-points, spin-polarised) and 15 s (135 k-points, light settings) on 4 vCPUs (AMD EPYC).", "r²SCAN single point, 12 runs: from 5 s (14 atoms, 144 k-points, light settings) to 20 s (28 atoms, 72 k-points, spin-polarised, light settings) on 16 vCPUs (AMD EPYC), summing to 2.2 min.", "r²SCAN relaxation, 2 runs (14 atoms, 5 steps): 13 s (135 k-points) and 24 s (324 k-points) on 16 vCPUs (AMD EPYC).", "r²SCAN single point with band energies (14 atoms, 160 k-points, bands at 218 k-points): 15 s on 16 vCPUs (AMD EPYC).", "Together these used 51 vCPU-minutes."]}}